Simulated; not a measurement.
{"formula": "Sr2CaUO6", "space_group": "P2_1/c", "property": "Seebeck coefficient against doping and temperature", "of": {"carriers": "electrons"}, "method": {"name": "Boltzmann equation at a constant relaxation time, on r²SCAN's bands with spin–orbit coupling", "program": "The DFT code and BoltzTraP2 26.3.1", "known_error": "In our only tests with gaps over 1 eV in r²SCAN, on three oxides and TiCoSb, whose gaps reach 2.2 eV, it fell short of all 14 measured coefficients, typically by a third. Our checks add no k-points between the lines that a note describes, so a value can occasionally be off by several times what they show, above all where many bands cross near an edge, as in a supercell."}, "notes": ["Each mass is that of one parabolic band with as many electrons and the same conductivity or Seebeck coefficient.", "The values without an axis are for grains of all orientations side by side. In so low a symmetry the axes are the conductivity's principal ones, which are found anew at each doping and temperature.", "While one sign of carrier conducts, the coefficient depends on how the relaxation time changes with energy, and not on its length. The second set of values has scattering in proportion to the density of states, which in doped crystals missed measurements by more, nearly always falling short, and sometimes had the wrong sign.", "Doping only moves the Fermi level in the static crystal's bands, which is crude at 10²¹ per cm³. Phonon drag and polarons are left out, and whether the crystal can be so doped or so heated isn't calculated.", "The remaining notes are on the crystal's structure and ground state.", "Where empty 5f levels set the gap, that in r²SCAN can be far narrower than a hybrid functional's, and we haven't tested it against measurement.", "With spin–orbit coupling a gap in r²SCAN is usually too narrow, so it needn't be nearer the real one than the gap without."], "caution": "Some of these results are doubtful; see the notes after them.", "values": {"net_doping_per_cm3": [1e+18, 1e+19, 1e+20, 1e+21], "seebeck_coefficient_microvolt_per_K": {"300 K": [-800, -602, -403, -200], "600 K": [-811, -613, -414, -210], "900 K": [-811, -615, -416, -212]}, "seebeck_coefficient_with_scattering_by_density_of_states_microvolt_per_K": {"300 K": [-782, -584, -385, -184], "600 K": [-804, -606, -407, -203], "900 K": [-794, -611, -413, -208]}, "seebeck_coefficient_by_axis_microvolt_per_K": {"best conducting": {"300 K": [-798, -600, -401, -197], "600 K": [-809, -611, -412, -208], "900 K": [-810, -614, -415, -210]}, "second": {"300 K": [-802, -603, -404, -202], "600 K": [-813, -614, -415, -211], "900 K": [-812, -616, -418, -213]}, "third": {"300 K": [-806, -607, -408, -206], "600 K": [-815, -616, -417, -213], "900 K": [-811, -618, -419, -214]}}, "conductivity_over_relaxation_time_1e18_per_ohm_m_s": {"300 K": [0.00011, 0.0011, 0.011, 0.096], "600 K": [5.1e-05, 0.00051, 0.0051, 0.047], "900 K": [3.4e-05, 0.00034, 0.0033, 0.031]}, "conductivity_over_relaxation_time_by_axis_1e18_per_ohm_m_s": {"best conducting": {"300 K": [0.00018, 0.0018, 0.018, 0.16], "600 K": [8.6e-05, 0.00086, 0.0085, 0.078], "900 K": [5.6e-05, 0.00056, 0.0055, 0.051]}, "second": {"300 K": [7.8e-05, 0.00078, 0.0078, 0.07], "600 K": [3.8e-05, 0.00038, 0.0038, 0.035], "900 K": [2.5e-05, 0.00025, 0.0025, 0.023]}, "third": {"300 K": [6.2e-05, 0.00062, 0.0061, 0.056], "600 K": [3e-05, 0.0003, 0.003, 0.028], "900 K": [2e-05, 0.0002, 0.002, 0.019]}}, "fermi_level_above_the_conduction_band_bottom_eV": {"300 K": [-0.22, -0.16, -0.1, -0.04], "600 K": [-0.46, -0.34, -0.22, -0.1], "900 K": [-0.71, -0.53, -0.35, -0.17]}, "conductivity_mass_in_electron_masses": {"300 K": [260, 260, 260, 290], "600 K": [550, 550, 550, 600], "900 K": [840, 840, 840, 910]}, "seebeck_mass_in_electron_masses": {"300 K": [11, 11, 11, 9.6], "600 K": [5.9, 5.8, 5.8, 5.2], "900 K": [4.0, 4.0, 3.9, 3.5]}, "highest_power_factor_over_relaxation_time_1e10_W_per_m_K2_s": {"300 K": 0.38, "600 K": 0.21, "900 K": 0.14}, "doping_at_that_power_factor_per_cm3": {"300 K": 1e+21, "600 K": 1e+21, "900 K": 1e+21}, "seebeck_coefficient_at_that_power_factor_microvolt_per_K": {"300 K": -203, "600 K": -210, "900 K": -212}, "gap_of_these_bands_eV": 2.17}, "structure": {"cell": {"a": 5.929, "b": 6.087, "c": 10.301, "beta": 124.89}, "sites": [["Sr", "4e", 0.2343, 0.0482, 0.7475], ["Ca", "2a", 0, 0, 0], ["U", "2d", 0.5, 0, 0.5], ["O", "4e", 0.1678, 0.1888, 0.4509], ["O", "4e", 0.2523, 0.72, 0.4393], ["O", "4e", 0.3688, 0.0425, 0.2655]], "relaxed_in": "r²SCAN", "starting_structure": "a calculated one from the Materials Project"}, "ground_state": {"method": "r²SCAN", "program": "dft", "energy_above_hull_meV_per_atom": 0, "magnetic_order": "none"}, "notes_on_the_results": {"notes": ["Those differ slightly, which adds to the error of any difference between the runs, and can by itself fail a check.", "The electrons are so heavy that they may hop rather than move in bands, which the calculation assumes.", "The bands have a gap of 2.17 eV, against a gap of 2.47 eV without spin–orbit coupling. r²SCAN puts empty f bands too low and filled ones too high, so these results would be unreliable if the narrow f bands of U lay near a band edge, which this calculation doesn't tell.", "Within 0.3 eV of their bottom, the conduction bands have minima at the zone-boundary point k = (0.5, 0, 0) (one valley) and at the zone-boundary point k = (0.5, 0, −0.5) (one valley, 0.03 eV higher). Here k is in the reciprocal axes of the conventional cell. Valleys with a barrier of under 15 meV between them count as one. Where two bands cross, the interpolation can make the crossing look like a valley.", "The electrons are so heavy that their band is probably the f band of U, so these values are unreliable.", "The sums count the calculated bands' states within 1.2 eV of the band edges, with BoltzTraP2's limit on the Fermi function's argument (fd._FD_XMAX) set to 60. For the second set, our script finds the mean squared velocity at each energy in bins of 0.005 meV, on up to eight randomly shifted k-meshes.", "BoltzTraP2 interpolated the bands from 253 k-points that symmetry leaves distinct, and misses further points near the edges by about 1 meV. The crystal's lattice planes lie up to 8.4 Å apart, so each k-point near a band edge was put on a line of 12 across the zone, at right angles to those planes. As a check, the sums were repeated with lines of half as many, and with a Fourier series that is smoother from one line to the next, each time with other random shifts. That changes the given tables of Seebeck coefficients and conductivities by 2% or less, with a coefficient's size taken as at least 86 μV/K and at most 500.", "At 900 K and light doping, the undoped crystal's own electrons and holes shrink the second set's values. Those values then hang on the gap.", "The highest power factor is sought among the dopings of 10¹⁷ to 10²¹ per cm³ that give the coefficient the carriers' own sign, and leave the Fermi level within 0.5 eV of the gap. At 600 and 900 K it is still rising at one of those limits."]}, "run_times": {"this_property": ["r²SCAN+SOC single point with band energies, 2 runs (20 atoms, 36 k-points): 29 s (bands at 44 k-points) and 37 s (bands at 55 k-points) on 16 vCPUs (AMD EPYC).", "r²SCAN+SOC single point with band energies (20 atoms, 36 k-points, bands at 200 k-points): 6.8 min on 16 vCPUs (Intel Xeon).", "BoltzTraP2, band interpolation and Boltzmann transport, 3 runs (20 atoms, 18 bands): from 16 s (128 irreducible k-points) to 22 s (253 irreducible k-points) on 4 vCPUs (AMD EPYC), summing to 56 s.", "BoltzTraP2, band interpolation and search for valleys (20 atoms, 18 bands, 59 irreducible k-points): 2 s on 4 vCPUs (Intel Xeon).", "Together these used 2.2 vCPU-hours."]}}